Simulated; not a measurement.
{"formula": "ZnMnO2", "space_group": "I-42d", "property": "Bader charges", "method": {"name": "r²SCAN+U (U = 1.7 eV on Mn), with Bader's analysis of the density", "program": "our DFT code", "known_error": "In our tests on over 100 crystals, our DFT code's and VASP's mean charges of an element differed by 0.01 e in the median, and by about 0.3 e at most, in perchlorates, where our DFT code's match a calculation with all the electrons."}, "notes": ["A Bader charge is not an oxidation state: in a salt it's usually smaller, and in an alloy it also counts how the atoms share the space.", "Our own script averages the atoms' charges, and gives any maximum of the density on a bond between two like atoms of a non-metal or metalloid to those atoms.", "The remaining notes are on the crystal's structure and ground state.", "In our tests on oxides of divalent Mn or Ni, the gap in r²SCAN with a U was mostly too narrow, by up to 1.8 eV.", "r²SCAN+U can choose the wrong magnetic order, or give one to a crystal that really has none."], "structure": {"cell": {"a": 4.67, "c": 9.179}, "sites": [["Zn", "4a", 0, 0, 0], ["Mn", "4b", 0, 0, 0.5], ["O", "8d", 0.2356, 0.25, 0.125]], "relaxed_in": "r²SCAN+U (U = 1.7 eV on Mn)", "starting_structure": "a calculated one from the Open Quantum Materials Database"}, "values": {"mean_charges_e": {"Zn": 1.27, "Mn": 1.44, "O": -1.35}, "mean_basin_volumes_Å3": {"Zn": 10.6, "Mn": 11.8, "O": 13.8}}, "ground_state": {"method": "r²SCAN+U", "program": "our DFT code", "energy_above_hull_meV_per_atom": 15, "magnetic_order": "antiferromagnetic"}, "run_times": {"this_property": ["Our DFT code, r²SCAN+U single point with Bader charges (8 atoms, 400 k-points, spin-polarised): 53 s on 4 vCPUs (AMD EPYC)."]}}